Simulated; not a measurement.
{"formula": "Mn2Fe3W(PO4)6", "space_group": "R3", "property": "electric field gradients and quadrupole couplings", "method": {"name": "r²SCAN+U (U = 1.7 eV on Mn, 2.5 eV on Fe and 3 eV on W)", "program": "dft", "known_error": "In our tests on 74 crystals, none a known magnet or with a U, 83 quadrupole couplings lay typically 10% from the measured ones, but small ones can be far off, and in four salts with nearly degenerate d orbitals Fe's Mössbauer splittings were mostly 1.6 to 3 times too large."}, "notes": ["The gradients are for atoms at rest. Vzz is the tensor's principal value of largest size. A coupling is the size of eQVzz/h, for the isotope's tabulated quadrupole moment Q (Stone, IAEA, INDC(NDS)-0833, 2021). A site's number counts its element's sites in the structure's order.", "Spin–orbit coupling is left out, which can move the gradients at and beside W. In our tests it moved some heavy elements' by next to nothing, and Bi's in Bi₂Se₃ by over half.", "We haven't compared a gradient at W with measurement, so the known error doesn't cover it.", "The gradients are those of the magnetic state, whose order, uneven filling of the orbitals or slight distortion can give a site a gradient or an asymmetry that the structure's symmetry forbids. Where it makes a site's atoms differ, the largest is given. An NQR line leaves out the hyperfine field of that order, which would split it.", "The remaining notes are on the crystal's structure and ground state.", "The gap in r²SCAN+U may be too narrow, but a U on Mo or W can also open a gap in a crystal that is really a metal.", "The magnetic orders were compared without spin–orbit coupling, which is strong on W, and can change which is lowest.", "r²SCAN+U can choose the wrong magnetic order, or give one to a crystal that really has none."], "caution": "The crystal's structure or ground state is in some doubt; see the notes after the results.", "structure": {"cell": {"a": 8.617, "c": 20.95}, "sites": [["Mn", "3a", 0, 0, -0.0011], ["Mn", "3a", 0, 0, 0.4965], ["Fe", "3a", 0, 0, 0.1414], ["Fe", "3a", 0, 0, 0.3507], ["Fe", "3a", 0, 0, 0.6407], ["W", "3a", 0, 0, 0.8514], ["P", "9b", 0.0043, 0.711, 0.2452], ["P", "9b", 0.0373, 0.3694, 0.4107], ["O", "9b", 0.0056, 0.1958, 0.806], ["O", "9b", 0.0145, 0.8327, 0.9146], ["O", "9b", 0.0224, 0.1862, 0.4197], ["O", "9b", 0.1394, 0.6697, 0.8515], ["O", "9b", 0.14, 0.6739, 0.9726], ["O", "9b", 0.1424, 0.4692, 0.3526], ["O", "9b", 0.1675, 0.6854, 0.2405], ["O", "9b", 0.1672, 0.4815, 0.74]], "relaxed_in": "r²SCAN+U (U = 1.7 eV on Mn, 2.5 eV on Fe and 3 eV on W)", "starting_structure": "a calculated one from the Materials Project"}, "values": {"sites": {"Mn1": {"Vzz_1e21_V_per_m2": -3.24, "asymmetry": 0.0, "Vzz_axis": "along c", "isotope": "55Mn", "quadrupole_coupling_size_MHz": 25.9, "highest_NQR_line_MHz": 7.76}, "Mn2": {"Vzz_1e21_V_per_m2": -3.57, "asymmetry": 0.0, "Vzz_axis": "along c", "isotope": "55Mn", "quadrupole_coupling_size_MHz": 28.4, "highest_NQR_line_MHz": 8.53}, "Fe1": {"Vzz_1e21_V_per_m2": 1.7, "asymmetry": 0.0}, "Fe2": {"Vzz_1e21_V_per_m2": 1.05, "asymmetry": 0.0}, "Fe3": {"Vzz_1e21_V_per_m2": 0.9, "asymmetry": 0.0}, "W": {"Vzz_1e21_V_per_m2": -34.4, "asymmetry": 0.0}, "P1": {"Vzz_1e21_V_per_m2": 3.1, "asymmetry": 0.26}, "P2": {"Vzz_1e21_V_per_m2": 3.79, "asymmetry": 0.35}, "O1": {"Vzz_1e21_V_per_m2": 10.5, "asymmetry": 0.28, "isotope": "17O", "quadrupole_coupling_size_MHz": 6.49, "highest_NQR_line_MHz": 1.92}, "O2": {"Vzz_1e21_V_per_m2": 9.47, "asymmetry": 0.53, "isotope": "17O", "quadrupole_coupling_size_MHz": 5.86, "highest_NQR_line_MHz": 1.68}, "O3": {"Vzz_1e21_V_per_m2": 9.34, "asymmetry": 0.67, "isotope": "17O", "quadrupole_coupling_size_MHz": 5.78, "highest_NQR_line_MHz": 1.62}, "O4": {"Vzz_1e21_V_per_m2": 9.92, "asymmetry": 0.12, "isotope": "17O", "quadrupole_coupling_size_MHz": 6.14, "highest_NQR_line_MHz": 1.84}, "O5": {"Vzz_1e21_V_per_m2": 10.3, "asymmetry": 0.13, "isotope": "17O", "quadrupole_coupling_size_MHz": 6.35, "highest_NQR_line_MHz": 1.9}, "O6": {"Vzz_1e21_V_per_m2": 10.1, "asymmetry": 0.19, "isotope": "17O", "quadrupole_coupling_size_MHz": 6.27, "highest_NQR_line_MHz": 1.87}, "O7": {"Vzz_1e21_V_per_m2": 9.4, "asymmetry": 0.55, "isotope": "17O", "quadrupole_coupling_size_MHz": 5.82, "highest_NQR_line_MHz": 1.66}, "O8": {"Vzz_1e21_V_per_m2": 9.61, "asymmetry": 0.65, "isotope": "17O", "quadrupole_coupling_size_MHz": 5.95, "highest_NQR_line_MHz": 1.67}}}, "ground_state": {"method": "r²SCAN+U", "program": "dft", "energy_above_hull_meV_per_atom": 15, "magnetic_order": "ferrimagnetic"}, "notes_on_the_results": {"notes": ["By Löwdin's projections, Mn1's d orbitals hold 5.17 electrons, and dxy + dx²−y² − (dxz + dyz)/2 − dz² is −0.01, with z along the axis of Vzz; Mn2's d orbitals hold 5.17 electrons, and dxy + dx²−y² − (dxz + dyz)/2 − dz² is −0.01, with z along the axis of Vzz. These counts move charge from anions to cations, so they compare only between sites with like neighbours, and to about 0.03 electron. A positive imbalance makes Vzz more positive, but uneven p orbitals, which aren't counted, often outweigh it.", "The remaining notes are on the crystal's structure and ground state.", "The electrons with a U may settle in several states, and this is the lowest that a search found in this cell."]}, "run_times": {"this_property": ["r²SCAN+U single point with electric field gradients (36 atoms, 98 k-points, spin-polarised): 87 s on 16 vCPUs (AMD EPYC).", "r²SCAN+U single point (36 atoms, 98 k-points, spin-polarised): 90 s on 16 vCPUs (AMD EPYC).", "Together these used 47 vCPU-minutes."]}}